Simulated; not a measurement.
{"material": "amorphous SiO₂/largely crystalline HfO₂ with an oxide layer of 50% Sr and 50% V", "family": "dipole layers between amorphous silica and largely crystalline hafnia", "design": {"dopant": "V", "codopant": "Sr", "share": 50}, "added_cations_1e14_per_cm2": {"Sr": 3.63, "V": 3.63}, "method": "Learned potentials made this structure. NEP89 quenched the two films, and PET-MAD relaxed them, and then, with every mass set to 25 u, melted the middle of the stack at 5000 K, held it at 3200 K for 4.5 ps, cooled it to 1400 K in 9 ps and then to 100 K, and relaxed it. r²SCAN at 500 eV (PAW, Γ point, dipole correction) then relaxed it for up to 12 steps, towards 0.12 eV/Å. Atoms tagged 0 stayed where the potentials put them, and those tagged 2 moved as one body. The undoped stacks' and crystalline oxides' values were calculated beforehand in the DFT code, with the same PAW files. A threshold shift is the vacuum step of a blank, which is the same stack with a layer of HfO₂, less this stack's.", "check_against_measurements": "This method missed its check: for six elements, differences between mean shifts were 0.32 V off, where 0.25 was allowed and predicting no change gives 0.44. That supports a large change's direction, and not its size. The other quantities are unchecked. Measured with Sr alone, in other stacks: the most negative of five caps of unknown dose (Kirsch et al., Applied Physics Letters, 2008), whose shifts were 0.25 to 0.6 V in size (Sivasubramani et al., VLSI Symposium 2007). No measured shift was compared for V.", "limits": "There is no silicon channel, gate metal or fixed charge, and the layer was put at the interface by hand. The potentials have no explicit long-range electrostatics. PET-MAD's energies favour large dipoles more than r²SCAN's do, so it probably exaggerates differences between layers. The slab's free faces can set its gap. The melt's height is fixed by an assumed volume for each oxide, which the added thickness mostly repeats.", "note": "This is one small glass. Its step scatters from glass to glass by 0.6 to 1.2 V, depending on the layer, so only the mean of many is a prediction. A state's shares are as the DFT code divides it among the atoms, and another division would give other shares.", "zero_of_the_shifts": "The blank only adds HfO₂ to HfO₂, which should shift nothing, yet its vacuum step lies 0.26 ± 0.05 V from that of the stack with no layer, for an unknown cause. So the zero of these shifts is unsure by about that much, and those from the blank were mostly more negative than the measured ones.", "threshold_shift_of_all_cells_V": {"mean": -0.648, "standard_error": 0.08, "cells": 126, "mean_from_the_stack_with_no_layer": -0.387}, "r2SCAN": {"vacuum_step_hafnia_less_silica_eV": -0.555, "slab_gap_eV": 1.82, "highest_filled_state_shares": {"O": 0.96, "Si": 0.0, "Hf": 0.04, "V": 0.0, "Sr": 0.0}, "lowest_empty_state_shares": {"O": 0.26, "Si": 0.02, "Hf": 0.0, "V": 0.72, "Sr": 0.0}, "threshold_shift_V": -1.351, "largest_force_left_eV_per_angstrom": 0.098, "dopants": {"Sr": {"effective_coordination_number": 4.94, "oxygen_bond_angstrom": 2.546, "share_of_its_oxygens_on_Si": 0.47, "share_of_its_oxygens_on_Hf": 0.47}, "V": {"effective_coordination_number": 3.78, "oxygen_bond_angstrom": 1.711, "share_of_its_oxygens_on_Si": 0.33, "share_of_its_oxygens_on_Hf": 0.4}}, "Si_O_Si_bridges": 41, "oxygens_on_one_Si": 14, "O_O_bonds": 0}, "structure_from_the_learned_potentials": {"cell_angstrom": [10.5, 10.5, 30.0], "elements": "O O O O O Si O Si O O O O Si O Si O Si O Si O O O O Si O Si Si Si O Si O O O Si O Si Si O Si Si O O Si O O Si O Si O O O O O O O Si Si O O O O Si O O O O O O Si O O Si O Hf O O O O Hf Hf O O Hf O O Hf O O Hf O Hf O O O O O Hf O Hf O O O O O O O Hf O O O Hf Hf Hf O O Hf O Hf Hf O O O Hf Hf Hf O O O O O O Hf Hf Hf O O Hf O O O O O O Hf O O O O O V O O O O O Sr V O Sr O Sr Sr V O V O", "tags": "0001011101010110011000000001011011100000001011011100110001011111101111011222212112112211212122221211222212212112211212122211112221121112111112121111111111111111111111", "positions_angstrom": [[1.98, 3.914, 8.11], [7.871, 2.614, 8.228], [5.545, 5.747, 6.732], [2.668, 4.887, 12.184], [4.013, 0.08, 6.152], [2.58, 1.482, 11.424], [5.13, 4.366, 11.006], [1.13, 5.088, 11.682], [9.98, 6.447, 5.351], [0.179, 3.802, 12.116], [4.756, 4.007, 8.5], [6.807, 9.741, 10.074], [0.583, 4.335, 8.84], [4.742, 8.007, 10.395], [4.382, 7.95, 11.992], [0.914, 9.46, 9.09], [7.845, 2.907, 6.613], [8.525, 2.771, 13.173], [1.966, 0.067, 9.661], [8.814, 4.104, 6.092], [8.344, 1.584, 5.778], [6.611, 7.559, 8.409], [1.002, 4.284, 5.697], [5.262, 9.753, 6.768], [1.362, 9.98, 6.576], [8.335, 0.04, 6.3], [10.143, 5.045, 6.191], [7.572, 8.172, 15.336], [5.351, 8.254, 6.145], [7.119, 4.711, 17.968], [8.818, 7.273, 14.629], [2.798, 0.661, 8.404], [0.417, 6.363, 12.354], [6.225, 10.138, 13.375], [2.194, 1.775, 12.917], [9.176, 7.733, 5.989], [5.084, 4.227, 6.93], [10.095, 8.07, 7.286], [2.203, 3.553, 6.522], [0.196, 9.522, 7.641], [6.27, 3.27, 6.362], [4.989, 9.603, 8.355], [6.94, 0.762, 10.642], [9.394, 0.018, 7.555], [8.483, 1.266, 10.337], [4.827, 3.178, 9.95], [2.123, 1.965, 6.217], [4.361, 4.922, 12.327], [7.369, 9.418, 14.249], [5.909, 1.918, 10.077], [6.756, 10.362, 6.639], [8.835, 9.25, 5.371], [4.784, 6.472, 12.464], [6.611, 2.129, 16.049], [10.26, 2.956, 9.013], [2.582, 0.539, 6.805], [6.294, 7.138, 6.862], [3.082, 10.443, 10.884], [7.734, 7.048, 6.181], [2.851, 8.163, 12.595], [8.454, 3.844, 10.649], [8.99, 3.932, 12.204], [8.57, 5.368, 12.853], [4.727, 4.153, 13.657], [1.138, 1.198, 10.558], [10.331, 5.324, 7.793], [3.429, 2.558, 10.536], [1.017, 5.212, 10.098], [8.767, 2.677, 9.557], [6.907, 0.587, 12.25], [3.7, 4.014, 6.114], [5.812, 8.664, 9.362], [1.778, 2.026, 20.993], [1.842, 7.333, 23.122], [5.339, 0.65, 24.65], [0.091, 0.964, 22.823], [5.338, 3.457, 24.587], [7.261, 6.072, 18.877], [8.842, 2.083, 23.117], [3.58, 3.009, 20.465], [5.223, 0.583, 14.227], [1.839, 0.65, 24.645], [2.041, 5.107, 17.824], [10.387, 3.878, 19.256], [5.343, 8.71, 24.596], [5.342, 7.334, 23.126], [2.239, 4.784, 20.558], [10.065, 1.099, 16.01], [3.592, 9.999, 24.221], [1.681, 7.196, 20.954], [0.093, 10.001, 24.219], [10.463, 9.737, 20.009], [3.591, 0.965, 22.829], [8.842, 5.898, 24.647], [5.336, 5.897, 24.649], [7.095, 8.742, 22.644], [1.224, 8.425, 19.255], [0.091, 6.217, 22.827], [0.073, 1.209, 20.201], [2.167, 0.526, 16.14], [1.84, 5.897, 24.643], [3.591, 6.217, 22.827], [1.838, 3.458, 24.582], [7.09, 6.218, 22.834], [3.229, 3.64, 18.519], [3.584, 3.487, 22.632], [0.088, 4.746, 24.212], [0.87, 9.584, 14.442], [0.091, 8.738, 22.641], [8.839, 1.88, 21.08], [2.739, 1.909, 17.568], [3.587, 4.747, 24.213], [5.34, 2.083, 23.12], [4.678, 0.34, 17.018], [8.374, 4.144, 17.094], [7.092, 10.0, 24.225], [5.331, 8.254, 17.904], [1.84, 2.082, 23.113], [7.171, 1.759, 20.02], [1.844, 8.708, 24.591], [8.84, 3.459, 24.586], [0.086, 3.488, 22.628], [4.717, 6.768, 16.692], [6.814, 5.435, 20.757], [0.231, 5.383, 20.543], [0.922, 1.452, 18.401], [7.089, 3.491, 22.634], [7.091, 0.968, 22.836], [8.843, 8.71, 24.599], [1.257, 3.453, 16.797], [3.043, 9.027, 19.47], [7.089, 4.748, 24.218], [3.633, 6.36, 20.501], [4.693, 9.916, 18.8], [8.838, 6.112, 20.977], [8.846, 0.651, 24.646], [9.88, 2.79, 17.555], [3.484, 6.442, 18.542], [6.958, 3.686, 19.286], [5.547, 7.069, 20.967], [3.043, 5.596, 16.221], [3.6, 8.741, 22.639], [8.814, 1.543, 18.682], [8.842, 7.336, 23.127], [0.623, 6.441, 18.762], [6.472, 10.444, 19.547], [5.857, 5.035, 16.997], [10.255, 4.884, 14.784], [3.699, 1.261, 19.195], [9.922, 6.176, 13.88], [3.399, 8.171, 15.36], [6.251, 7.202, 15.376], [0.68, 9.107, 17.34], [5.316, 9.036, 12.677], [3.929, 2.581, 15.946], [10.217, 1.077, 12.9], [5.18, 1.418, 15.772], [4.854, 4.721, 20.579], [6.96, 4.298, 14.715], [8.117, 8.712, 16.699], [2.398, 3.778, 14.524], [7.856, 8.466, 18.923], [2.164, 8.256, 14.253], [5.392, 2.145, 21.002], [0.676, 10.299, 16.09], [1.186, 6.986, 14.609]]}, "structure_after_r2SCAN": {"cell_angstrom": [10.5, 10.5, 30.0], "elements": "O O O O O Si O Si O O O O Si O Si O Si O Si O O O O Si O Si Si Si O Si O O O Si O Si Si O Si Si O O Si O O Si O Si O O O O O O O Si Si O O O O Si O O O O O O Si O O Si O Hf O O O O Hf Hf O O Hf O O Hf O O Hf O Hf O O O O O Hf O Hf O O O O O O O Hf O O O Hf Hf Hf O O Hf O Hf Hf O O O Hf Hf Hf O O O O O O Hf Hf Hf O O Hf O O O O O O Hf O O O O O V O O O O O Sr V O Sr O Sr Sr V O V O", "tags": "0001011101010110011000000001011011100000001011011100110001011111101111011222212112112211212122221211222212212112211212122211112221121112111112121111111111111111111111", "positions_angstrom": [[1.98, 3.914, 8.11], [7.871, 2.614, 8.228], [5.545, 5.747, 6.732], [2.881, 4.869, 12.125], [4.013, 0.08, 6.152], [2.564, 1.5, 11.442], [5.292, 4.283, 10.969], [1.35, 5.084, 11.641], [9.98, 6.447, 5.351], [0.371, 3.853, 12.107], [4.756, 4.007, 8.5], [6.859, 9.743, 10.05], [0.583, 4.335, 8.84], [4.818, 8.049, 10.436], [4.677, 7.93, 12.053], [0.914, 9.46, 9.09], [7.845, 2.907, 6.613], [8.754, 2.817, 13.253], [1.951, 0.093, 9.671], [8.814, 4.104, 6.092], [8.344, 1.584, 5.778], [6.611, 7.559, 8.409], [1.002, 4.284, 5.697], [5.262, 9.753, 6.768], [1.362, 9.98, 6.576], [8.335, 0.04, 6.3], [10.143, 5.045, 6.191], [8.095, 8.389, 15.234], [5.351, 8.254, 6.145], [7.762, 4.872, 18.073], [9.296, 7.469, 14.486], [2.798, 0.661, 8.404], [0.758, 6.417, 12.36], [6.491, 10.106, 13.358], [2.244, 1.794, 12.956], [9.176, 7.733, 5.989], [5.084, 4.227, 6.93], [10.095, 8.07, 7.286], [2.203, 3.553, 6.522], [0.196, 9.522, 7.641], [6.27, 3.27, 6.362], [4.989, 9.603, 8.355], [6.938, 0.77, 10.601], [9.394, 0.018, 7.555], [8.467, 1.266, 10.306], [4.841, 3.136, 9.921], [2.123, 1.965, 6.217], [4.563, 4.874, 12.284], [7.843, 9.616, 14.112], [5.888, 1.86, 9.966], [6.756, 10.362, 6.639], [8.835, 9.25, 5.371], [5.01, 6.412, 12.419], [6.947, 2.224, 15.687], [10.26, 2.956, 9.013], [2.582, 0.539, 6.805], [6.294, 7.138, 6.862], [3.061, 10.46, 10.896], [7.734, 7.048, 6.181], [3.248, 8.294, 12.776], [8.554, 3.828, 10.707], [9.206, 3.918, 12.214], [8.853, 5.405, 12.853], [4.951, 4.153, 13.635], [1.153, 1.259, 10.534], [10.331, 5.324, 7.793], [3.45, 2.573, 10.562], [1.076, 5.228, 10.075], [8.776, 2.671, 9.566], [6.802, 0.702, 12.212], [3.7, 4.014, 6.114], [5.845, 8.683, 9.356], [2.458, 2.224, 21.141], [2.512, 7.478, 23.257], [6.01, 0.795, 24.784], [0.762, 1.109, 22.958], [6.009, 3.602, 24.722], [7.937, 6.245, 18.965], [9.513, 2.228, 23.252], [4.272, 3.144, 20.574], [5.43, 0.278, 14.388], [2.51, 0.796, 24.779], [2.803, 5.206, 18.078], [10.953, 3.874, 19.526], [6.013, 8.856, 24.73], [6.013, 7.48, 23.261], [2.935, 4.92, 20.474], [10.739, 1.253, 16.148], [4.263, 10.144, 24.356], [2.358, 7.287, 21.13], [0.764, 10.146, 24.354], [11.207, 9.965, 20.249], [4.261, 1.11, 22.964], [9.512, 6.043, 24.782], [6.007, 6.042, 24.784], [7.766, 8.888, 22.779], [1.839, 8.539, 19.532], [0.762, 6.362, 22.962], [0.755, 1.439, 20.384], [2.791, 0.314, 16.55], [2.51, 6.042, 24.777], [4.261, 6.363, 22.962], [2.508, 3.603, 24.717], [7.761, 6.363, 22.969], [4.048, 3.681, 18.575], [4.255, 3.632, 22.767], [0.759, 4.892, 24.346], [1.35, 9.547, 14.797], [0.761, 8.883, 22.776], [9.475, 2.013, 21.212], [3.335, 1.994, 17.704], [4.258, 4.892, 24.348], [6.01, 2.228, 23.255], [5.316, 0.665, 17.234], [9.005, 4.247, 17.228], [7.763, 10.146, 24.36], [5.962, 8.504, 17.922], [2.51, 2.227, 23.248], [7.827, 1.902, 20.136], [2.515, 8.854, 24.726], [9.51, 3.604, 24.72], [0.757, 3.634, 22.763], [5.32, 6.949, 16.805], [7.483, 5.619, 20.861], [0.867, 5.441, 20.709], [1.527, 1.579, 18.534], [7.76, 3.637, 22.769], [7.762, 1.113, 22.97], [9.513, 8.855, 24.734], [1.871, 3.634, 17.037], [3.703, 9.027, 19.579], [7.76, 4.893, 24.353], [4.329, 6.534, 20.638], [5.312, 10.078, 18.959], [9.52, 6.231, 21.107], [9.516, 0.796, 24.781], [10.487, 2.914, 17.714], [4.29, 6.543, 18.667], [7.576, 3.849, 19.393], [6.22, 7.245, 21.082], [3.704, 5.682, 16.397], [4.27, 8.886, 22.774], [9.392, 1.641, 18.774], [9.513, 7.482, 23.262], [1.3, 6.517, 18.953], [7.106, 10.58, 19.661], [6.528, 5.218, 17.07], [10.573, 4.951, 14.779], [4.226, 1.315, 19.385], [10.223, 6.195, 13.802], [3.91, 8.179, 15.526], [6.805, 7.404, 15.395], [1.024, 9.152, 17.66], [5.831, 8.82, 12.695], [4.214, 2.531, 15.835], [10.404, 1.09, 13.537], [5.53, 1.437, 15.711], [5.528, 4.887, 20.749], [7.182, 4.448, 14.697], [8.744, 9.025, 16.513], [2.71, 4.087, 14.69], [8.537, 8.723, 18.75], [2.632, 8.252, 14.456], [6.053, 2.28, 21.118], [1.216, 10.318, 16.409], [1.76, 6.885, 14.653]]}, "run_times": ["melt and quench of 2 cells with the learned potential PET-MAD, 64 runs (166 atoms): 2,007 to 5,670 s each on 4 vCPUs (AMD EPYC, Intel Xeon).", "r²SCAN relaxation, 128 runs (166 atoms): 115 to 1,144 s each on 16 vCPUs (AMD EPYC, Intel Xeon).", "HSE06 single point, 4 runs (166 atoms): 723 to 1,045 s each on 16 vCPUs (AMD EPYC, Intel Xeon)."]}